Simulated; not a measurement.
{"formula": "GaP0.923N0.077", "space_group": "F-43m", "property": "random alloy", "of": {"alloy": "GaP1-xNx", "x": 0.077}, "method": {"name": "r²SCAN on a special quasirandom cell of 130 atoms, at 0 K and without the entropy of mixing; the gap is HSE06's without spin–orbit coupling, self-consistent on one k-point, plus what a dense mesh adds in the end members, and with degenerate band edges averaged", "program": "The DFT code, and icet 4.0 for the arrangement", "known_error": "In our tests on 14 alloys of tetrahedral semiconductors, the gap (with spin–orbit coupling, where that was calculated) was on average 0.2 eV narrower than the measured one (mostly at low temperature)."}, "notes": ["The gap with spin–orbit coupling is HSE06's, less the 0.02 eV that the coupling takes from the end members' gaps in r²SCAN, in proportion.", "In our tests two codes' mixing energies differed by up to 1.3 meV per atom, which here would be 0.04 eV in the interaction parameter.", "The distances are means over each shared site's 4 nearest atoms.", "The formation energy is relative to α-Ga, black P (measured enthalpies usually start from red P or else from white P, which lies higher) and N₂ molecules."], "caution": "Some of these results are doubtful; see the notes after them.", "values": {"band_gap_eV": 1.92, "band_gap_with_spin_orbit_eV": 1.9, "gap_type": null, "bowing_at_this_x_eV": null, "end_members_gaps_in_this_structure_eV": {"GaP": 2.26, "GaN": 3.0}, "mixing_energy_meV_per_atom": 46.5, "interaction_parameter_eV_per_shared_site": 1.311, "formation_energy_eV_per_atom": -0.489, "density_g_per_cm3": 4.25, "volume_Å3_per_atom": 19.42, "volume_above_vegards_law_percent": -0.2, "mean_nearest_neighbour_distances_Å": {"Ga–P": 2.36, "Ga–N": 2.05}}, "structure": {"cell": {"a": 5.376}, "sites": [["Ga", "4a", 0, 0, 0], [{"P": 0.923, "N": 0.077}, "4c", 0.25, 0.25, 0.25]], "relaxed_in": "r²SCAN", "starting_structure": "one between the relaxed GaP and GaN, both begun in the structure of GaP, which is a measured one from the Crystallography Open Database"}, "ground_state": {"method": "r²SCAN", "program": "dft", "energy_above_hull_meV_per_atom": 47}, "notes_on_the_results": {"notes": ["The conduction bottom has only 37% of its weight at Γ, unlike an end member's, so the gap counts as neither direct nor indirect. It may be narrower in a larger cell.", "The bowing has no value, since a band edge is unlike the end members'. Taken as they stand, the gaps would give 12.52 eV.", "That figure is of the gap at Γ, which is 2.79 eV in GaP and 3.00 in GaN.", "The structure is the supercell's average, in GaP's symmetry, and the atoms lie up to 0.39 Å from its sites. A learned potential took the relaxation's first steps, and DFT finished it."]}, "run_times": {"this_property": ["r²SCAN single point, 6 runs (2 atoms): from 5 s (1,024 k-points) to 10 s (520 k-points) on 4 vCPUs, summing to 41 s.", "r²SCAN relaxation, 2 runs (2 atoms): 5 s (6×6×6 k-mesh, 4 steps) and 5 s (7×7×7 k-mesh, 2 steps) on 4 vCPUs.", "r²SCAN relaxation (130 atoms, 2×2×2 k-mesh, 4 steps): 1.8 min on 16 vCPUs (AMD EPYC).", "r²SCAN single point with band energies, 7 runs (2 atoms): from 4 s (6×6×6 k-mesh, bands at 69 k-points) to 6 s (65 k-points, bands at 4 k-points) on 4 vCPUs, summing to 36 s.", "r²SCAN single point with band energies (130 atoms, 1 k-point, bands at 8 k-points): 91 s on 16 vCPUs (AMD EPYC).", "The learned potential PET-MAD, first guess at the structure, which DFT may not use (2 atoms): 13 s on 4 vCPUs (AMD EPYC).", "The learned potential PET-MAD, relaxations of the shaken end members, with the choice of their supercell (130 atoms): 86 s on 4 vCPUs (AMD EPYC).", "HSE06 single point with band energies, 4 runs (2 atoms, bands at 4 k-points): from 5 s (6×6×6 k-mesh) to 8 s (65 k-points) on 16 vCPUs (AMD EPYC), summing to 25 s.", "icet and the learned potential PET-MAD, search for a special quasirandom structure, and its relaxation to start DFT from (130 atoms): 73 s on 4 vCPUs (AMD EPYC).", "r²SCAN+SOC single point with band energies, 2 runs (2 atoms, 65 k-points, bands at 4 k-points): 8 to 10 s each on 4 vCPUs (AMD EPYC).", "HSE06 single point with unfolded bands (130 atoms, 1 k-point, bands at 3 k-points): 39 min on 32 vCPUs (AMD EPYC).", "Together these used 22 vCPU-hours.", "Its runs, timed or not, include those on its pure end members."]}}